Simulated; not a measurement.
{"formula": "Ca3Pd5Zn2", "space_group": "P4/mbm", "property": "plasma frequency and Fermi velocity", "method": {"name": "r²SCAN", "program": "The DFT code and BoltzTraP2 26.3.1", "known_error": "In our tests on 28 metals, its plasma frequencies missed the measured ones by 13% in the median and were mostly too high, most of all in the magnets Fe and FeSn, at 1.7 and 2.6 times the measured."}, "notes": ["BoltzTraP2 interpolated the bands from 2520 irreducible k-points. The sums over the Fermi surface are at 300 K, without spin–orbit coupling. The plasma frequency is Drude's, unscreened. All electrons are taken to have one mean free path λ, which isn't calculated. Correlations that make electrons heavier are left out."], "structure": {"cell": {"a": 9.986, "c": 3.796}, "sites": [["Ca", "2a", 0, 0, 0], ["Ca", "4g", 0.176, 0.676, 0], ["Pd", "2c", 0, 0.5, 0.5], ["Pd", "8j", 0.0712, 0.2176, 0.5], ["Zn", "4g", 0.3811, 0.8811, 0]], "relaxed_in": "r²SCAN", "starting_structure": "a calculated one from the Alexandria database"}, "values": {"plasma_frequency_eV": 4.37, "rms_fermi_velocity_1e5_m_per_s": 5.79, "resistivity_times_mean_free_path_1e-16_ohm_m2": 16.2, "lowest_plasma_frequency_eV": 3.84, "highest_plasma_frequency_eV": 5.27, "resistivity_times_mean_free_path_along_best_axis_1e-16_ohm_m2": 12.5, "resistivity_times_mean_free_path_along_worst_axis_1e-16_ohm_m2": 19.0}, "ground_state": {"method": "r²SCAN", "program": "dft", "energy_above_hull_meV_per_atom": 81, "magnetic_order": "none"}, "notes_on_the_results": {"notes": ["The plasma frequency is 3.84 eV in the ab plane and 5.27 along c, with a root mean square of 4.37. On their own k-mesh, these sums have 0.41 states per eV and atom at the Fermi level.", "The resistivity times λ is 19.0 × 10⁻¹⁶ Ω m² in the ab plane and 12.5 along c, with a harmonic mean of 16.2."]}, "run_times": {"this_property": ["r²SCAN single point with band energies, 15 runs (20 atoms, 112 k-points): from 14 s (bands at 33 k-points) to 2.4 min (bands at 630 k-points) on 16 vCPUs (Intel Xeon), summing to 22 min.", "BoltzTraP2, band interpolation and Boltzmann transport, 6 runs (20 atoms): from 3 s (14 bands, 33 irreducible k-points) to 68 s (14 bands, 2,520 irreducible k-points) on 4 vCPUs (AMD EPYC), summing to 1.9 min.", "Together these used 5.9 vCPU-hours."]}}